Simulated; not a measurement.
{"series": "Wet etching of Si(OH)₃–CH₃, with 1 further water molecule", "what_changes": "the etchant", "about": "These values are gathered from the members' own records, and the series may have further members that aren't given here. A pair of members is compared in the methods that have both. The methods disagree on it if two put it in opposite orders, each by more than any stated margin, and it's otherwise too close to tell if one is within that margin. Signs are counted likewise. A percentage is null where the mean size is within the margin. Agreement between methods doesn't show that they're right.", "quantities": [{"quantity": "the free-energy barrier at 25 °C, in kJ/mol, as the largest rise from the separate reactants, their complex or an intermediate", "methods_and_checks": ["Each cluster is a free molecule, whose name gives the bond that breaks after a dash, or as atoms 1 and 2 of its SMILES, and one step's rate isn't a film's etch rate. The functionals' values are def2-TZVPD single points by PySCF 2.15.1, in SMD water unless another continuum is named, on B3LYP-D4's structures, which a learned potential proposed, and with B3LYP-D4's vibrations. Any CCSD(T) is Psi4 1.11's DLPNO, with MP2's correction to the basis limit and ωB97M-V's solvation. The separate reactants are the cluster alone, and the etchant with its waters, each at 1 mol/L but for water, which is pure. Every method's barrier is along the path whose top is the lowest found by ωB97M-V, though it may start from a minimum beside that path, and every method's highest free energy is on that same path, which needn't be the lowest by the other methods. These calculations missed their check against measurements. ωB97M-V's barriers are 13 kJ/mol (17%) off on average for molecules in water, and order 49 of 53 clearly different pairs rightly, but its differences are about as far off as the measured ones are large. Against films' etch rates it's 27 kJ/mol (30%) off for Si, Ge and their compounds, and 44 (54%) too low for metals' oxides. It orders only 24 of 35 clear pairs of films rightly, and wrongly makes nitride faster than silica in dilute HF, and Ge slower than Si in H₂O₂.", {"for": ["OH⁻", "H₃O⁺ (hydrolysis)", "F⁻", "HF₂⁻"], "about": "The continuum alone hydrates a small ion too weakly, so with few waters the separate reactants lie too high, by tens of kJ/mol where there are none, and the levels above them are too low. The barrier can still be much higher, with so little water to carry a proton or hydrate the group that leaves."}, {"for": ["OH⁻", "H₃O⁺ (hydrolysis)"], "about": "Water's own path also runs in such a bath, so a barrier above water's doesn't mean that this etchant slows the step."}], "members": [{"member": "water", "note": "Direct.", "ωB97M-V": 206.4, "PBE0-D3(BJ)": 199.2, "r²SCAN-D4": 189.8, "LC-ωPBE-D3(BJ)": 208.1, "CCSD(T)": 215.6, "ωB97M-V in C-PCM": 207.0}, {"member": "OH⁻", "note": "Associative. Its record lists a doubt.", "ωB97M-V": 109.5, "PBE0-D3(BJ)": 117.5, "r²SCAN-D4": 112.6, "LC-ωPBE-D3(BJ)": 120.5, "CCSD(T)": 113.5, "ωB97M-V in C-PCM": 106.6}, {"member": "H₃O⁺ (hydrolysis)", "note": "Dissociative.", "ωB97M-V": 159.4, "PBE0-D3(BJ)": 154.0, "r²SCAN-D4": 147.0, "LC-ωPBE-D3(BJ)": 162.0, "CCSD(T)": 164.6, "ωB97M-V in C-PCM": 151.0}, {"member": "HF", "note": "Associative.", "ωB97M-V": 163.1, "PBE0-D3(BJ)": 170.8, "r²SCAN-D4": 163.0, "LC-ωPBE-D3(BJ)": 168.7, "CCSD(T)": 175.4, "ωB97M-V in C-PCM": 198.8}, {"member": "F⁻", "note": "Associative. Its record lists a doubt.", "ωB97M-V": 134.8, "PBE0-D3(BJ)": 139.3, "r²SCAN-D4": 130.3, "LC-ωPBE-D3(BJ)": 149.8, "CCSD(T)": 133.5, "ωB97M-V in C-PCM": 135.3}, {"member": "HF₂⁻", "note": "Associative. Its record lists a doubt.", "ωB97M-V": 147.5, "PBE0-D3(BJ)": 153.0, "r²SCAN-D4": 135.2, "LC-ωPBE-D3(BJ)": 159.1, "CCSD(T)": 152.3, "ωB97M-V in C-PCM": 155.1}], "agreement": {"margin": 4.0, "all methods": {"on_each_member's_sign": {"agree": 6, "disagree": 0}, "on_each_pair's_order": {"agree": 13, "disagree": 1, "too_close_to_tell": 1}}, "PBE0-D3(BJ) against ωB97M-V": {"on_each_member's_sign": {"agree": 6, "disagree": 0}, "on_each_pair's_order": {"agree": 13, "disagree": 0, "too_close_to_tell": 2}, "mean_difference": 2.18, "mean_absolute_difference_as_percent_of_the_mean_size": 4.2, "mean_absolute_difference_in_changes_between_members_as_percent_of_their_mean_size": 20.0}, "r²SCAN-D4 against ωB97M-V": {"on_each_member's_sign": {"agree": 6, "disagree": 0}, "on_each_pair's_order": {"agree": 14, "disagree": 0, "too_close_to_tell": 1}, "mean_difference": -7.13, "mean_absolute_difference_as_percent_of_the_mean_size": 5.3, "mean_absolute_difference_in_changes_between_members_as_percent_of_their_mean_size": 24.6}, "LC-ωPBE-D3(BJ) against ωB97M-V": {"on_each_member's_sign": {"agree": 6, "disagree": 0}, "on_each_pair's_order": {"agree": 13, "disagree": 0, "too_close_to_tell": 2}, "mean_difference": 7.92, "mean_absolute_difference_as_percent_of_the_mean_size": 5.2, "mean_absolute_difference_in_changes_between_members_as_percent_of_their_mean_size": 17.0}, "CCSD(T) against ωB97M-V": {"on_each_member's_sign": {"agree": 6, "disagree": 0}, "on_each_pair's_order": {"agree": 14, "disagree": 0, "too_close_to_tell": 1}, "mean_difference": 5.7, "mean_absolute_difference_as_percent_of_the_mean_size": 4.0, "mean_absolute_difference_in_changes_between_members_as_percent_of_their_mean_size": 14.5}, "ωB97M-V in C-PCM against ωB97M-V": {"on_each_member's_sign": {"agree": 6, "disagree": 0}, "on_each_pair's_order": {"agree": 13, "disagree": 1, "too_close_to_tell": 1}, "mean_difference": 5.52, "mean_absolute_difference_as_percent_of_the_mean_size": 6.0, "mean_absolute_difference_in_changes_between_members_as_percent_of_their_mean_size": 43.4}}}, {"quantity": "the path's highest free energy above the separate reactants at 25 °C, in kJ/mol", "methods_and_checks": ["Each cluster is a free molecule, whose name gives the bond that breaks after a dash, or as atoms 1 and 2 of its SMILES, and one step's rate isn't a film's etch rate. The functionals' values are def2-TZVPD single points by PySCF 2.15.1, in SMD water unless another continuum is named, on B3LYP-D4's structures, which a learned potential proposed, and with B3LYP-D4's vibrations. Any CCSD(T) is Psi4 1.11's DLPNO, with MP2's correction to the basis limit and ωB97M-V's solvation. The separate reactants are the cluster alone, and the etchant with its waters, each at 1 mol/L but for water, which is pure. Every method's barrier is along the path whose top is the lowest found by ωB97M-V, though it may start from a minimum beside that path, and every method's highest free energy is on that same path, which needn't be the lowest by the other methods. These calculations missed their check against measurements. ωB97M-V's barriers are 13 kJ/mol (17%) off on average for molecules in water, and order 49 of 53 clearly different pairs rightly, but its differences are about as far off as the measured ones are large. Against films' etch rates it's 27 kJ/mol (30%) off for Si, Ge and their compounds, and 44 (54%) too low for metals' oxides. It orders only 24 of 35 clear pairs of films rightly, and wrongly makes nitride faster than silica in dilute HF, and Ge slower than Si in H₂O₂.", {"for": ["OH⁻", "H₃O⁺ (hydrolysis)", "F⁻", "HF₂⁻"], "about": "The continuum alone hydrates a small ion too weakly, so with few waters the separate reactants lie too high, by tens of kJ/mol where there are none, and the levels above them are too low. The barrier can still be much higher, with so little water to carry a proton or hydrate the group that leaves."}, {"for": ["OH⁻", "H₃O⁺ (hydrolysis)"], "about": "Water's own path also runs in such a bath, so a barrier above water's doesn't mean that this etchant slows the step."}], "members": [{"member": "water", "ωB97M-V": 206.4, "PBE0-D3(BJ)": 199.2, "r²SCAN-D4": 189.8, "LC-ωPBE-D3(BJ)": 208.1, "CCSD(T)": 215.6, "ωB97M-V in C-PCM": 207.0}, {"member": "OH⁻", "ωB97M-V": 94.5, "PBE0-D3(BJ)": 100.3, "r²SCAN-D4": 92.3, "LC-ωPBE-D3(BJ)": 109.8, "CCSD(T)": 96.5, "ωB97M-V in C-PCM": 80.4}, {"member": "H₃O⁺ (hydrolysis)", "ωB97M-V": 159.4, "PBE0-D3(BJ)": 154.0, "r²SCAN-D4": 147.0, "LC-ωPBE-D3(BJ)": 162.0, "CCSD(T)": 164.6, "ωB97M-V in C-PCM": 151.0}, {"member": "HF", "ωB97M-V": 163.1, "PBE0-D3(BJ)": 170.8, "r²SCAN-D4": 163.0, "LC-ωPBE-D3(BJ)": 168.7, "CCSD(T)": 175.4, "ωB97M-V in C-PCM": 198.8}, {"member": "F⁻", "ωB97M-V": 124.6, "PBE0-D3(BJ)": 125.5, "r²SCAN-D4": 111.6, "LC-ωPBE-D3(BJ)": 143.2, "CCSD(T)": 122.8, "ωB97M-V in C-PCM": 121.7}, {"member": "HF₂⁻", "ωB97M-V": 147.5, "PBE0-D3(BJ)": 153.0, "r²SCAN-D4": 135.0, "LC-ωPBE-D3(BJ)": 159.1, "CCSD(T)": 152.3, "ωB97M-V in C-PCM": 155.1}], "agreement": {"margin": 4.0, "all methods": {"on_each_member's_sign": {"agree": 6, "disagree": 0}, "on_each_pair's_order": {"agree": 13, "disagree": 1, "too_close_to_tell": 1}}, "PBE0-D3(BJ) against ωB97M-V": {"on_each_member's_sign": {"agree": 6, "disagree": 0}, "on_each_pair's_order": {"agree": 13, "disagree": 0, "too_close_to_tell": 2}, "mean_difference": 1.22, "mean_absolute_difference_as_percent_of_the_mean_size": 3.6, "mean_absolute_difference_in_changes_between_members_as_percent_of_their_mean_size": 16.4}, "r²SCAN-D4 against ωB97M-V": {"on_each_member's_sign": {"agree": 6, "disagree": 0}, "on_each_pair's_order": {"agree": 14, "disagree": 0, "too_close_to_tell": 1}, "mean_difference": -9.47, "mean_absolute_difference_as_percent_of_the_mean_size": 6.3, "mean_absolute_difference_in_changes_between_members_as_percent_of_their_mean_size": 16.7}, "LC-ωPBE-D3(BJ) against ωB97M-V": {"on_each_member's_sign": {"agree": 6, "disagree": 0}, "on_each_pair's_order": {"agree": 13, "disagree": 0, "too_close_to_tell": 2}, "mean_difference": 9.23, "mean_absolute_difference_as_percent_of_the_mean_size": 6.2, "mean_absolute_difference_in_changes_between_members_as_percent_of_their_mean_size": 18.7}, "CCSD(T) against ωB97M-V": {"on_each_member's_sign": {"agree": 6, "disagree": 0}, "on_each_pair's_order": {"agree": 14, "disagree": 0, "too_close_to_tell": 1}, "mean_difference": 5.28, "mean_absolute_difference_as_percent_of_the_mean_size": 3.9, "mean_absolute_difference_in_changes_between_members_as_percent_of_their_mean_size": 13.5}, "ωB97M-V in C-PCM against ωB97M-V": {"on_each_member's_sign": {"agree": 6, "disagree": 0}, "on_each_pair's_order": {"agree": 13, "disagree": 1, "too_close_to_tell": 1}, "mean_difference": 3.08, "mean_absolute_difference_as_percent_of_the_mean_size": 7.7, "mean_absolute_difference_in_changes_between_members_as_percent_of_their_mean_size": 43.7}}}, {"quantity": "the free energy of the whole reaction with the neutral reagent, between separate molecules with no explicit water at 25 °C, in kJ/mol", "methods_and_checks": ["Each cluster is a free molecule, whose name gives the bond that breaks after a dash, or as atoms 1 and 2 of its SMILES, and one step's rate isn't a film's etch rate. The functionals' values are def2-TZVPD single points by PySCF 2.15.1, in SMD water unless another continuum is named, on B3LYP-D4's structures, which a learned potential proposed, and with B3LYP-D4's vibrations. Any CCSD(T) is Psi4 1.11's DLPNO, with MP2's correction to the basis limit and ωB97M-V's solvation. The separate reactants are the cluster alone, and the etchant with its waters, each at 1 mol/L but for water, which is pure.", "Against eight measured equilibria, ωB97M-V's net reactions are 28 kJ/mol (109%) too favourable for the four in which HF replaces a borate's OH, and 6 (47%) off on average for the rest.", {"for": ["HF"], "about": "Against the NBS tables (Wagman et al., J. Phys. Chem. Ref. Data 11, Suppl. 2, 1982), ωB97M-V in SMD hydrates a lone HF 14 kJ/mol (43%) too weakly, and a water 4 kJ/mol (16%) too strongly, which by itself makes the side with HF too high."}], "members": [{"member": "water", "ωB97M-V": -99.2, "PBE0-D3(BJ)": -93.7, "r²SCAN-D4": -103.7, "LC-ωPBE-D3(BJ)": -94.5, "CCSD(T)": -100.1, "ωB97M-V in C-PCM": -107.6}, {"member": "HF", "ωB97M-V": -133.4, "PBE0-D3(BJ)": -126.5, "r²SCAN-D4": -139.9, "LC-ωPBE-D3(BJ)": -127.5, "CCSD(T)": -135.2, "ωB97M-V in C-PCM": -139.3}], "agreement": {"margin": 4.0, "all methods": {"on_each_member's_sign": {"agree": 2, "disagree": 0}, "on_each_pair's_order": {"agree": 1, "disagree": 0}}, "PBE0-D3(BJ) against ωB97M-V": {"on_each_member's_sign": {"agree": 2, "disagree": 0}, "on_each_pair's_order": {"agree": 1, "disagree": 0}, "mean_difference": 6.2, "mean_absolute_difference_as_percent_of_the_mean_size": 5.3, "mean_absolute_difference_in_changes_between_members_as_percent_of_their_mean_size": 4.1}, "r²SCAN-D4 against ωB97M-V": {"on_each_member's_sign": {"agree": 2, "disagree": 0}, "on_each_pair's_order": {"agree": 1, "disagree": 0}, "mean_difference": -5.5, "mean_absolute_difference_as_percent_of_the_mean_size": 4.7, "mean_absolute_difference_in_changes_between_members_as_percent_of_their_mean_size": 5.8}, "LC-ωPBE-D3(BJ) against ωB97M-V": {"on_each_member's_sign": {"agree": 2, "disagree": 0}, "on_each_pair's_order": {"agree": 1, "disagree": 0}, "mean_difference": 5.3, "mean_absolute_difference_as_percent_of_the_mean_size": 4.6, "mean_absolute_difference_in_changes_between_members_as_percent_of_their_mean_size": 3.5}, "CCSD(T) against ωB97M-V": {"on_each_member's_sign": {"agree": 2, "disagree": 0}, "on_each_pair's_order": {"agree": 1, "disagree": 0}, "mean_difference": -1.35, "mean_absolute_difference_as_percent_of_the_mean_size": 1.2, "mean_absolute_difference_in_changes_between_members_as_percent_of_their_mean_size": 2.6}, "ωB97M-V in C-PCM against ωB97M-V": {"on_each_member's_sign": {"agree": 2, "disagree": 0}, "on_each_pair's_order": {"agree": 1, "disagree": 0}, "mean_difference": -7.15, "mean_absolute_difference_as_percent_of_the_mean_size": 6.1, "mean_absolute_difference_in_changes_between_members_as_percent_of_their_mean_size": 7.3}}}]}